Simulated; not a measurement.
{"formula": "TlAcOBr2", "space_group": "P4/nmm", "property": "spin–orbit splittings at the band edges", "method": {"name": "r²SCAN with spin–orbit coupling", "program": "dft", "known_error": "In our tests on 11 semiconductors with no atom heavier than tellurium, r²SCAN's split-off energies were typically 5% under the measured ones (in Carrier and Wei, arXiv:cond-mat/0403409), while its gaps are usually too narrow, and its spin splittings have had only one test against measurement (Sakano et al., arXiv:1205.3005)."}, "notes": ["The bands, and so the gap, were made self-consistent with spin–orbit coupling, with no atom moved.", "The crystal has an inversion, which with time reversal keeps every level twofold, so no band's spins are split.", "Coordinates of k are in the reciprocal axes of the conventional cell.", "The remaining notes are on the crystal's structure and ground state.", "The gap in r²SCAN+rVV10 is typically 20 to 30% too narrow, by our tests."], "structure": {"origin_choice": 2, "cell": {"a": 4.283, "c": 17.038}, "sites": [["Tl", "2c", 0.25, 0.25, 0.3819], ["Ac", "2c", 0.25, 0.25, 0.9268], ["O", "2a", 0.75, 0.25, 0], ["Br", "2c", 0.25, 0.25, 0.1648], ["Br", "2c", 0.25, 0.25, 0.5699]], "relaxed_in": "r²SCAN+rVV10", "starting_structure": "a calculated one from the Alexandria database"}, "values": {"r²SCAN_gap_without_the_coupling_eV": 2.45, "r²SCAN_gap_with_the_coupling_eV": 2.42, "valence_top_at": "near k = (0.4, 0, 0)", "conduction_bottom_at": "Z", "valence_spin_splitting_meV": 0, "valence_spin_splitting_coefficient_α_eV_Å": 0, "conduction_spin_splitting_meV": 0, "conduction_spin_splitting_coefficient_α_eV_Å": 0}, "ground_state": {"method": "r²SCAN+rVV10", "program": "dft", "energy_above_hull_meV_per_atom": 96, "magnetic_order": "none"}, "notes_on_the_results": {"notes": ["Without the coupling, neither edge is a threefold level that lies clear of the other bands, so no split-off energy is given."]}, "run_times": {"this_property": ["r²SCAN single point, 2 runs (10 atoms): 14 s (32 k-points) and 32 s (144 k-points) on 4 vCPUs (Intel Xeon).", "r²SCAN single point with band energies, 3 runs (10 atoms, 32 k-points): from 16 s (bands at 10 k-points) to 29 s (bands at 43 k-points) on 4 vCPUs (Intel Xeon), summing to 62 s.", "r²SCAN+SOC single point with band energies (10 atoms, 32 k-points, with a search for the band edges over many further k-points): 4.6 min on 16 vCPUs (Intel Xeon).", "Together these used 81 vCPU-minutes."]}}